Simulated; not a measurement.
{"material": "amorphous Ge₀.₈Ga₀.₂O₁.₉ on GaN", "family": "amorphous insulators on GaN and silicon carbide", "design": {"channel": "GaN", "host": "Ge", "guest": "Ga", "share": 0.2, "nitrogen": 0}, "what": "one periodic stack of amorphous Ge₀.₈Ga₀.₂O₁.₉ and GaN(0001), with two interfaces", "formula": "Ga128Ge32H18N120O85", "method": "Quenched from the melt with the learned potential PET-MAD, and partly relaxed in r²SCAN with the channel's inner planes held. The barriers use this stack's line-up, HSE06 edges for the channel, and dielectric-dependent PBE0 edges for the vibrating glass. The channel is two mirrored halves, whose backs are capped with hydrogen and face each other across a gap.", "check_against_measurements": {"summary": "Barriers for holes were compared with 18 photoemission values from three groups, mostly of simple oxides on GaN. A change of insulator within one group's values was 0.63 eV off, against 1.03 eV for predicting no change, but among the metal oxides alone it was hardly better than predicting no change. Barriers for electrons failed the same check (1.6 eV off, no better than no change), and oxynitrides, the interface's own dipole and the other properties are unchecked.", "properties": {"barrier for holes": {"bar": "missed, with an error in a change of 0.63 eV, where 0.5 was allowed and predicting no change gives 1.03", "least_change_taken_as_resolved": "0.65 eV"}}, "failed": {"barrier for electrons": "an error in a change of 1.63 eV, against a bar of 0.50 and 1.60 for predicting no change"}}, "known_limit": "Against 12 measured cases on GaN and SiC, ten of this method's conduction edges were within about 0.8 eV, as often high as low. MgO's was about 3 eV too low, and that of an oxide of Al and Ti 1.5 eV too high. So a change in the barrier for electrons between insulators was no better than predicting none.", "caveats": ["By our own rule, a cell is partly crystallised if its cations' strongest Bragg peak is over half a perfect crystal's. Glassy ones have 0.15 to 0.4 of it, and some lie between.", "The hybrid's gaps of these glasses can miss those of real films by about 2 eV either way. Silica's is 9.9 eV against a measured 8.9 (Afanas'ev and Stesmans, 2000), and MgO's barriers on GaN are 2.3 eV for holes and 0.1 for electrons, against a measured 1.2 and 2.8 (Supardan and colleagues, 2019)."], "quench_ps": 13.8, "partly_crystallised": false, "strongest_bragg_peak_of_the_cations": 0.214, "barriers_ev": {"electrons": 1.392, "holes": 1.932}, "r2scan_gap_at_one_k_point_ev": 0.006, "largest_force_left_ev_angstrom": 0.056, "structure_from_learned_potential": {"lattice_angstrom": [[9.567, 5.524, 0.0], [-9.567, 5.524, 0.0], [0.0, 0.0, 49.249]], "sites_fractional": [["Ga", 0.9982, 0.4946, 0.5689], ["Ga", 0.1599, 0.8282, 0.5704], ["Ga", 0.0017, 0.0001, 0.5727], ["Ga", 0.1646, 0.3342, 0.5687], ["Ga", 0.3307, 0.6675, 0.5693], ["Ga", 0.3326, 0.1668, 0.5679], ["Ga", 0.5, 0.4998, 0.5712], ["Ga", 0.6586, 0.8222, 0.5694], ["Ga", 0.501, 0.9986, 0.5701], ["Ga", 0.6607, 0.3287, 0.5695], ["Ga", 0.832, 0.6694, 0.5704], ["Ga", 0.8324, 0.1624, 0.5683], ["N", 0.163, 0.6645, 0.5558], ["N", 0.3319, 0.9966, 0.5583], ["N", 0.1648, 0.1653, 0.556], ["N", 0.3344, 0.5027, 0.5571], ["N", 0.4966, 0.8341, 0.5557], ["N", 0.4974, 0.3321, 0.5555], ["N", 0.6642, 0.6611, 0.5557], ["N", 0.8303, 0.9912, 0.5579], ["N", 0.6649, 0.1637, 0.5563], ["N", 0.8303, 0.4987, 0.5581], ["N", 0.9997, 0.8358, 0.5567], ["N", 0.9966, 0.329, 0.5554], ["Ga", 0.1665, 0.6668, 0.5169], ["Ga", 0.3332, 0.999, 0.5177], ["Ga", 0.1657, 0.1659, 0.5171], ["Ga", 0.3344, 0.5008, 0.5175], ["Ga", 0.4996, 0.8335, 0.5169], ["Ga", 0.4998, 0.3339, 0.5168], ["Ga", 0.6661, 0.6655, 0.5171], ["Ga", 0.8335, 0.9979, 0.5179], ["Ga", 0.6661, 0.1661, 0.517], ["Ga", 0.8329, 0.5004, 0.5178], ["Ga", 0.0, 0.8343, 0.5176], ["Ga", 0.9999, 0.333, 0.5165], ["N", 0.0, 0.5, 0.504], ["N", 0.1667, 0.8333, 0.504], ["N", 0.0, 0.0, 0.504], ["N", 0.1667, 0.3333, 0.504], ["N", 0.3333, 0.6667, 0.504], ["N", 0.3333, 0.1667, 0.504], ["N", 0.5, 0.5, 0.504], ["N", 0.6667, 0.8333, 0.504], ["N", 0.5, 0.0, 0.504], ["N", 0.6667, 0.3333, 0.504], ["N", 0.8333, 0.6667, 0.504], ["N", 0.8333, 0.1667, 0.504], ["Ga", 0.0, 0.5, 0.4642], ["Ga", 0.1667, 0.8333, 0.4642], ["Ga", 0.0, 0.0, 0.4642], ["Ga", 0.1667, 0.3333, 0.4642], ["Ga", 0.3333, 0.6667, 0.4642], ["Ga", 0.3333, 0.1667, 0.4642], ["Ga", 0.5, 0.5, 0.4642], ["Ga", 0.6667, 0.8333, 0.4642], ["Ga", 0.5, 0.0, 0.4642], ["Ga", 0.6667, 0.3333, 0.4642], ["Ga", 0.8333, 0.6667, 0.4642], ["Ga", 0.8333, 0.1667, 0.4642], ["N", 0.1667, 0.6667, 0.4512], ["N", 0.3333, 1.0, 0.4512], ["N", 0.1667, 0.1667, 0.4512], ["N", 0.3333, 0.5, 0.4512], ["N", 0.5, 0.8333, 0.4512], ["N", 0.5, 0.3333, 0.4512], ["N", 0.6667, 0.6667, 0.4512], ["N", 0.8333, 1.0, 0.4512], ["N", 0.6667, 0.1667, 0.4512], ["N", 0.8333, 0.5, 0.4512], ["N", 0.0, 0.8333, 0.4512], ["N", 1.0, 0.3333, 0.4512], ["Ga", 0.1667, 0.6667, 0.4115], ["Ga", 0.3333, 1.0, 0.4115], ["Ga", 0.1667, 0.1667, 0.4115], ["Ga", 0.3333, 0.5, 0.4115], ["Ga", 0.5, 0.8333, 0.4115], ["Ga", 0.5, 0.3333, 0.4115], ["Ga", 0.6667, 0.6667, 0.4115], ["Ga", 0.8333, 1.0, 0.4115], ["Ga", 0.6667, 0.1667, 0.4115], ["Ga", 0.8333, 0.5, 0.4115], ["Ga", 0.0, 0.8333, 0.4115], ["Ga", 1.0, 0.3333, 0.4115], ["N", 0.0, 0.5, 0.3985], ["N", 0.1667, 0.8333, 0.3985], ["N", 0.0, 0.0, 0.3985], ["N", 0.1667, 0.3333, 0.3985], ["N", 0.3333, 0.6667, 0.3985], ["N", 0.3333, 0.1667, 0.3985], ["N", 0.5, 0.5, 0.3985], ["N", 0.6667, 0.8333, 0.3985], ["N", 0.5, 0.0, 0.3985], ["N", 0.6667, 0.3333, 0.3985], ["N", 0.8333, 0.6667, 0.3985], ["N", 0.8333, 0.1667, 0.3985], ["Ga", 0.0, 0.5, 0.3588], ["Ga", 0.1667, 0.8333, 0.3588], ["Ga", 0.0, 0.0, 0.3588], ["Ga", 0.1667, 0.3333, 0.3588], ["Ga", 0.3333, 0.6667, 0.3588], ["Ga", 0.3333, 0.1667, 0.3588], ["Ga", 0.5, 0.5, 0.3588], ["Ga", 0.6667, 0.8333, 0.3588], ["Ga", 0.5, 0.0, 0.3588], ["Ga", 0.6667, 0.3333, 0.3588], ["Ga", 0.8333, 0.6667, 0.3588], ["Ga", 0.8333, 0.1667, 0.3588], ["N", 0.1667, 0.6667, 0.3458], ["N", 0.3333, 1.0, 0.3458], ["N", 0.1667, 0.1667, 0.3458], ["N", 0.3333, 0.5, 0.3458], ["N", 0.5, 0.8333, 0.3458], ["N", 0.5, 0.3333, 0.3458], ["N", 0.6667, 0.6667, 0.3458], ["N", 0.8333, 1.0, 0.3458], ["N", 0.6667, 0.1667, 0.3458], ["N", 0.8333, 0.5, 0.3458], ["N", 0.0, 0.8333, 0.3458], ["N", 1.0, 0.3333, 0.3458], ["H", 0.3333, 1.0, 0.3251], ["H", 0.1667, 0.1667, 0.3251], ["H", 0.3333, 0.5, 0.3251], ["H", 0.5, 0.8333, 0.3251], ["H", 0.6667, 0.6667, 0.3251], ["H", 0.6667, 0.1667, 0.3251], ["H", 0.8333, 0.5, 0.3251], ["H", 0.0, 0.8333, 0.3251], ["H", 1.0, 0.3333, 0.3251], ["Ga", 0.003, 0.4993, 0.0001], ["Ga", 0.1671, 0.8366, 0.0004], ["Ga", 0.0011, 0.0042, 0.0005], ["Ga", 0.171, 0.3358, 0.0002], ["Ga", 0.3327, 0.6674, 0.998], ["Ga", 0.3345, 0.1642, 0.9997], ["Ga", 0.5085, 0.4987, 0.9976], ["Ga", 0.6711, 0.835, 0.9999], ["Ga", 0.5007, 0.0037, 0.9992], ["Ga", 0.6679, 0.3292, 0.0002], ["Ga", 0.8379, 0.6694, 0.9998], ["Ga", 0.8369, 0.1688, 0.0009], ["N", 0.1675, 0.6692, 0.0131], ["N", 0.3328, 0.9989, 0.0138], ["N", 0.1688, 0.1679, 0.0141], ["N", 0.3424, 0.504, 0.0116], ["N", 0.5014, 0.8345, 0.0114], ["N", 0.503, 0.332, 0.0127], ["N", 0.6701, 0.6671, 0.0126], ["N", 0.8344, 0.0021, 0.014], ["N", 0.6709, 0.1681, 0.0139], ["N", 0.8348, 0.5006, 0.0126], ["N", 0.9977, 0.8353, 0.0134], ["N", 0.0032, 0.3336, 0.0137], ["Ga", 0.1672, 0.6672, 0.0523], ["Ga", 0.3334, 0.0002, 0.0526], ["Ga", 0.167, 0.1668, 0.0527], ["Ga", 0.3353, 0.501, 0.0516], ["Ga", 0.5, 0.8336, 0.0516], ["Ga", 0.5001, 0.3332, 0.0521], ["Ga", 0.667, 0.6665, 0.0521], ["Ga", 0.8337, 0.0003, 0.0528], ["Ga", 0.6671, 0.1668, 0.0528], ["Ga", 0.8336, 0.5, 0.0522], ["Ga", 0.9995, 0.8337, 0.0526], ["Ga", 0.0004, 0.333, 0.0527], ["N", 0.0, 0.5, 0.0657], ["N", 0.1667, 0.8333, 0.0657], ["N", 0.0, 0.0, 0.0657], ["N", 0.1667, 0.3333, 0.0657], ["N", 0.3333, 0.6667, 0.0657], ["N", 0.3333, 0.1667, 0.0657], ["N", 0.5, 0.5, 0.0657], ["N", 0.6667, 0.8333, 0.0657], ["N", 0.5, 0.0, 0.0657], ["N", 0.6667, 0.3333, 0.0657], ["N", 0.8333, 0.6667, 0.0657], ["N", 0.8333, 0.1667, 0.0657], ["Ga", 0.0, 0.5, 0.1055], ["Ga", 0.1667, 0.8333, 0.1055], ["Ga", 0.0, 0.0, 0.1055], ["Ga", 0.1667, 0.3333, 0.1055], ["Ga", 0.3333, 0.6667, 0.1055], ["Ga", 0.3333, 0.1667, 0.1055], ["Ga", 0.5, 0.5, 0.1055], ["Ga", 0.6667, 0.8333, 0.1055], ["Ga", 0.5, 0.0, 0.1055], ["Ga", 0.6667, 0.3333, 0.1055], ["Ga", 0.8333, 0.6667, 0.1055], ["Ga", 0.8333, 0.1667, 0.1055], ["N", 0.1667, 0.6667, 0.1185], ["N", 0.3333, 1.0, 0.1185], ["N", 0.1667, 0.1667, 0.1185], ["N", 0.3333, 0.5, 0.1185], ["N", 0.5, 0.8333, 0.1185], ["N", 0.5, 0.3333, 0.1185], ["N", 0.6667, 0.6667, 0.1185], ["N", 0.8333, 1.0, 0.1185], ["N", 0.6667, 0.1667, 0.1185], ["N", 0.8333, 0.5, 0.1185], ["N", 0.0, 0.8333, 0.1185], ["N", 1.0, 0.3333, 0.1185], ["Ga", 0.1667, 0.6667, 0.1582], ["Ga", 0.3333, 1.0, 0.1582], ["Ga", 0.1667, 0.1667, 0.1582], ["Ga", 0.3333, 0.5, 0.1582], ["Ga", 0.5, 0.8333, 0.1582], ["Ga", 0.5, 0.3333, 0.1582], ["Ga", 0.6667, 0.6667, 0.1582], ["Ga", 0.8333, 1.0, 0.1582], ["Ga", 0.6667, 0.1667, 0.1582], ["Ga", 0.8333, 0.5, 0.1582], ["Ga", 0.0, 0.8333, 0.1582], ["Ga", 1.0, 0.3333, 0.1582], ["N", 0.0, 0.5, 0.1712], ["N", 0.1667, 0.8333, 0.1712], ["N", 0.0, 0.0, 0.1712], ["N", 0.1667, 0.3333, 0.1712], ["N", 0.3333, 0.6667, 0.1712], ["N", 0.3333, 0.1667, 0.1712], ["N", 0.5, 0.5, 0.1712], ["N", 0.6667, 0.8333, 0.1712], ["N", 0.5, 0.0, 0.1712], ["N", 0.6667, 0.3333, 0.1712], ["N", 0.8333, 0.6667, 0.1712], ["N", 0.8333, 0.1667, 0.1712], ["Ga", 0.0, 0.5, 0.2109], ["Ga", 0.1667, 0.8333, 0.2109], ["Ga", 0.0, 0.0, 0.2109], ["Ga", 0.1667, 0.3333, 0.2109], ["Ga", 0.3333, 0.6667, 0.2109], ["Ga", 0.3333, 0.1667, 0.2109], ["Ga", 0.5, 0.5, 0.2109], ["Ga", 0.6667, 0.8333, 0.2109], ["Ga", 0.5, 0.0, 0.2109], ["Ga", 0.6667, 0.3333, 0.2109], ["Ga", 0.8333, 0.6667, 0.2109], ["Ga", 0.8333, 0.1667, 0.2109], ["N", 0.1667, 0.6667, 0.2239], ["N", 0.3333, 1.0, 0.2239], ["N", 0.1667, 0.1667, 0.2239], ["N", 0.3333, 0.5, 0.2239], ["N", 0.5, 0.8333, 0.2239], ["N", 0.5, 0.3333, 0.2239], ["N", 0.6667, 0.6667, 0.2239], ["N", 0.8333, 1.0, 0.2239], ["N", 0.6667, 0.1667, 0.2239], ["N", 0.8333, 0.5, 0.2239], ["N", 0.0, 0.8333, 0.2239], ["N", 1.0, 0.3333, 0.2239], ["H", 0.3333, 1.0, 0.2446], ["H", 0.1667, 0.1667, 0.2446], ["H", 0.3333, 0.5, 0.2446], ["H", 0.5, 0.8333, 0.2446], ["H", 0.6667, 0.6667, 0.2446], ["H", 0.6667, 0.1667, 0.2446], ["H", 0.8333, 0.5, 0.2446], ["H", 0.0, 0.8333, 0.2446], ["H", 1.0, 0.3333, 0.2446], ["Ge", 0.172, 0.1848, 0.9516], ["Ga", 0.8403, 0.4063, 0.7159], ["O", 0.7471, 0.4311, 0.6869], ["O", 0.2457, 0.7147, 0.7578], ["O", 0.8751, 0.8737, 0.8121], ["O", 0.0463, 0.0401, 0.6092], ["O", 0.6713, 0.9446, 0.8152], ["O", 0.1795, 0.3381, 0.6051], ["O", 0.8655, 0.6439, 0.844], ["O", 0.5378, 0.3189, 0.6559], ["Ge", 0.7565, 0.3799, 0.8912], ["Ge", 0.7021, 0.4932, 0.9474], ["O", 0.2149, 0.4766, 0.6847], ["O", 0.6699, 0.2126, 0.9068], ["O", 0.2736, 0.0192, 0.7896], ["O", 0.9723, 0.5776, 0.7268], ["O", 0.9962, 0.1497, 0.8236], ["O", 0.103, 0.6751, 0.9244], ["O", 0.5173, 0.4722, 0.6071], ["Ge", 0.7851, 0.7404, 0.8343], ["O", 0.6441, 0.795, 0.6941], ["Ga", 0.2075, 0.836, 0.7923], ["O", 0.0019, 0.0452, 0.9637], ["O", 0.9889, 0.8393, 0.914], ["O", 0.7693, 0.4163, 0.8021], ["O", 0.402, 0.275, 0.7614], ["Ge", 0.7592, 0.8963, 0.6685], ["O", 0.1402, 0.2763, 0.7741], ["O", 0.3957, 0.0863, 0.7241], ["Ge", 0.3111, 0.1789, 0.7319], ["Ge", 0.1003, 0.4637, 0.8845], ["O", 0.8318, 0.7338, 0.6043], ["O", 0.5682, 0.7401, 0.6013], ["O", 0.6782, 0.3641, 0.8596], ["O", 0.1694, 0.1502, 0.917], ["O", 0.1982, 0.6154, 0.8659], ["Ga", 0.8324, 0.4009, 0.6571], ["O", 0.7167, 0.843, 0.964], ["O", 0.9007, 0.5746, 0.6392], ["O", 0.1716, 0.4806, 0.8157], ["Ge", 0.1564, 0.5713, 0.9432], ["O", 0.4342, 0.6385, 0.7315], ["O", 0.9317, 0.439, 0.888], ["O", 0.0287, 0.4919, 0.6051], ["O", 0.3017, 0.7577, 0.7016], ["Ge", 0.9835, 0.1596, 0.8588], ["O", 0.0898, 0.2085, 0.6783], ["O", 0.4408, 0.6798, 0.8339], ["Ge", 0.608, 0.4666, 0.6781], ["O", 0.4522, 0.5054, 0.6776], ["O", 0.6775, 0.6056, 0.6547], ["O", 0.7238, 0.4902, 0.9125], ["Ge", 0.5006, 0.3224, 0.6215], ["O", 0.8848, 0.8576, 0.6559], ["O", 0.5267, 0.9785, 0.6095], ["O", 0.6463, 0.9943, 0.9266], ["O", 0.176, 0.3354, 0.9632], ["Ge", 0.1846, 0.1991, 0.6197], ["Ge", 0.4859, 0.7979, 0.6231], ["Ga", 0.647, 0.1535, 0.9446], ["O", 0.8742, 0.0165, 0.9146], ["O", 0.141, 0.8673, 0.9651], ["Ga", 0.7708, 0.2905, 0.7783], ["O", 0.9223, 0.3522, 0.6876], ["O", 0.6951, 0.3415, 0.9618], ["O", 0.0347, 0.7175, 0.7801], ["Ge", 0.9535, 0.2116, 0.6942], ["O", 0.854, 0.2, 0.7939], ["O", 0.7221, 0.2147, 0.6509], ["Ge", 0.0319, 0.1401, 0.7528], ["O", 0.5416, 0.9206, 0.8692], ["O", 0.1264, 0.7983, 0.6071], ["O", 0.8117, 0.0563, 0.6835], ["O", 0.8234, 0.1396, 0.8675], ["O", 0.5703, 0.5104, 0.9619], ["O", 0.3162, 0.1815, 0.9639], ["Ge", 0.263, 0.6371, 0.8327], ["Ge", 0.0295, 0.7615, 0.9404], ["O", 0.1446, 0.6498, 0.6552], ["Ge", 0.7898, 0.9955, 0.9455], ["Ga", 0.0476, 0.3407, 0.7945], ["Ge", 0.4577, 0.4589, 0.8031], ["O", 0.6287, 0.5393, 0.7123], ["O", 0.861, 0.6498, 0.9598], ["Ge", 0.4232, 0.1797, 0.7882], ["O", 0.8349, 0.1583, 0.6049], ["O", 0.3102, 0.6662, 0.9615], ["Ge", 0.2745, 0.6473, 0.6742], ["O", 0.6189, 0.2809, 0.6053], ["O", 0.4637, 0.303, 0.8142], ["Ge", 0.0526, 0.6053, 0.758], ["O", 0.8876, 0.0047, 0.7692], ["O", 0.0094, 0.4825, 0.9639], ["O", 0.0202, 0.0286, 0.87], ["O", 0.982, 0.4346, 0.7706], ["Ge", 0.8469, 0.0231, 0.8032], ["O", 0.6982, 0.7852, 0.8583], ["O", 0.4296, 0.7281, 0.6553], ["O", 0.3382, 0.2999, 0.7069], ["Ge", 0.7371, 0.4754, 0.8313], ["Ge", 0.3808, 0.7665, 0.7328], ["Ge", 0.6964, 0.0961, 0.6265], ["Ge", 0.8351, 0.6945, 0.638], ["Ge", 0.5364, 0.6262, 0.706], ["O", 0.7258, 0.2682, 0.7399], ["Ge", 0.2683, 0.3484, 0.6793], ["O", 0.2908, 0.2785, 0.6481], ["O", 0.276, 0.7897, 0.8204], ["O", 0.3107, 0.7023, 0.6065], ["Ge", 0.0198, 0.004, 0.9048], ["O", 0.1304, 0.0742, 0.7371], ["O", 0.497, 0.0603, 0.9655], ["Ga", 0.5465, 0.1002, 0.7416], ["O", 0.8065, 0.1476, 0.9632], ["O", 0.1737, 0.4776, 0.9165], ["O", 0.5638, 0.1528, 0.7792], ["O", 0.965, 0.2135, 0.7293], ["Ga", 0.6787, 0.0492, 0.8906], ["O", 0.5233, 0.926, 0.7407], ["O", 0.6668, 0.93, 0.6412], ["O", 0.6388, 0.5638, 0.8211], ["Ge", 0.1257, 0.6533, 0.6204], ["O", 0.1108, 0.3254, 0.8696], ["O", 0.3351, 0.1824, 0.6065], ["Ge", 0.5851, 0.841, 0.8439]]}, "structure_after_r2scan": {"lattice_angstrom": [[9.567, 5.524, 0.0], [-9.567, 5.524, 0.0], [0.0, 0.0, 49.249]], "sites_fractional": [["Ga", 0.0009, 0.4989, 0.5693], ["Ga", 0.1637, 0.8332, 0.5693], ["Ga", 0.0039, 0.0028, 0.5728], ["Ga", 0.1671, 0.3361, 0.5691], ["Ga", 0.3335, 0.67, 0.5685], ["Ga", 0.3341, 0.1693, 0.5684], ["Ga", 0.5024, 0.5022, 0.5709], ["Ga", 0.6618, 0.8253, 0.5696], ["Ga", 0.5035, 0.0005, 0.5702], ["Ga", 0.6634, 0.3312, 0.5695], ["Ga", 0.8341, 0.6712, 0.5716], ["Ga", 0.8347, 0.1658, 0.5691], ["N", 0.1658, 0.6672, 0.5555], ["N", 0.3358, 0.0008, 0.5579], ["N", 0.1666, 0.1672, 0.5562], ["N", 0.3361, 0.5041, 0.5571], ["N", 0.4994, 0.836, 0.5557], ["N", 0.4992, 0.3338, 0.5556], ["N", 0.6672, 0.6638, 0.556], ["N", 0.8324, 0.9947, 0.5582], ["N", 0.667, 0.1656, 0.5565], ["N", 0.8323, 0.5011, 0.5582], ["N", 0.9995, 0.8369, 0.5569], ["N", 0.999, 0.3322, 0.556], ["Ga", 0.1665, 0.6668, 0.5167], ["Ga", 0.3339, 0.9999, 0.5175], ["Ga", 0.1659, 0.1661, 0.5171], ["Ga", 0.3343, 0.5005, 0.5174], ["Ga", 0.5001, 0.8338, 0.5167], ["Ga", 0.4998, 0.3338, 0.5168], ["Ga", 0.6668, 0.6658, 0.5172], ["Ga", 0.8337, 0.9986, 0.518], ["Ga", 0.6664, 0.1663, 0.5171], ["Ga", 0.8331, 0.5008, 0.5179], ["Ga", 0.9993, 0.8342, 0.5176], ["Ga", 1.0, 0.3333, 0.5169], ["N", 0.0, 0.5, 0.504], ["N", 0.1667, 0.8333, 0.504], ["N", 0.0, 0.0, 0.504], ["N", 0.1667, 0.3333, 0.504], ["N", 0.3333, 0.6667, 0.504], ["N", 0.3333, 0.1667, 0.504], ["N", 0.5, 0.5, 0.504], ["N", 0.6667, 0.8333, 0.504], ["N", 0.5, 0.0, 0.504], ["N", 0.6667, 0.3333, 0.504], ["N", 0.8333, 0.6667, 0.504], ["N", 0.8333, 0.1667, 0.504], ["Ga", 0.0, 0.5, 0.4642], ["Ga", 0.1667, 0.8333, 0.4642], ["Ga", 0.0, 0.0, 0.4642], ["Ga", 0.1667, 0.3333, 0.4642], ["Ga", 0.3333, 0.6667, 0.4642], ["Ga", 0.3333, 0.1667, 0.4642], ["Ga", 0.5, 0.5, 0.4642], ["Ga", 0.6667, 0.8333, 0.4642], ["Ga", 0.5, 0.0, 0.4642], ["Ga", 0.6667, 0.3333, 0.4642], ["Ga", 0.8333, 0.6667, 0.4642], ["Ga", 0.8333, 0.1667, 0.4642], ["N", 0.1667, 0.6667, 0.4512], ["N", 0.3333, 1.0, 0.4512], ["N", 0.1667, 0.1667, 0.4512], ["N", 0.3333, 0.5, 0.4512], ["N", 0.5, 0.8333, 0.4512], ["N", 0.5, 0.3333, 0.4512], ["N", 0.6667, 0.6667, 0.4512], ["N", 0.8333, 1.0, 0.4512], ["N", 0.6667, 0.1667, 0.4512], ["N", 0.8333, 0.5, 0.4512], ["N", 0.0, 0.8333, 0.4512], ["N", 1.0, 0.3333, 0.4512], ["Ga", 0.1667, 0.6667, 0.4115], ["Ga", 0.3333, 1.0, 0.4115], ["Ga", 0.1667, 0.1667, 0.4115], ["Ga", 0.3333, 0.5, 0.4115], ["Ga", 0.5, 0.8333, 0.4115], ["Ga", 0.5, 0.3333, 0.4115], ["Ga", 0.6667, 0.6667, 0.4115], ["Ga", 0.8333, 1.0, 0.4115], ["Ga", 0.6667, 0.1667, 0.4115], ["Ga", 0.8333, 0.5, 0.4115], ["Ga", 0.0, 0.8333, 0.4115], ["Ga", 1.0, 0.3333, 0.4115], ["N", 0.0, 0.5, 0.3985], ["N", 0.1667, 0.8333, 0.3985], ["N", 0.0, 0.0, 0.3985], ["N", 0.1667, 0.3333, 0.3985], ["N", 0.3333, 0.6667, 0.3985], ["N", 0.3333, 0.1667, 0.3985], ["N", 0.5, 0.5, 0.3985], ["N", 0.6667, 0.8333, 0.3985], ["N", 0.5, 0.0, 0.3985], ["N", 0.6667, 0.3333, 0.3985], ["N", 0.8333, 0.6667, 0.3985], ["N", 0.8333, 0.1667, 0.3985], ["Ga", 0.0, 0.5, 0.3588], ["Ga", 0.1667, 0.8333, 0.3588], ["Ga", 0.0, 0.0, 0.3588], ["Ga", 0.1667, 0.3333, 0.3588], ["Ga", 0.3333, 0.6667, 0.3588], ["Ga", 0.3333, 0.1667, 0.3588], ["Ga", 0.5, 0.5, 0.3588], ["Ga", 0.6667, 0.8333, 0.3588], ["Ga", 0.5, 0.0, 0.3588], ["Ga", 0.6667, 0.3333, 0.3588], ["Ga", 0.8333, 0.6667, 0.3588], ["Ga", 0.8333, 0.1667, 0.3588], ["N", 0.1667, 0.6667, 0.3458], ["N", 0.3333, 1.0, 0.3458], ["N", 0.1667, 0.1667, 0.3458], ["N", 0.3333, 0.5, 0.3458], ["N", 0.5, 0.8333, 0.3458], ["N", 0.5, 0.3333, 0.3458], ["N", 0.6667, 0.6667, 0.3458], ["N", 0.8333, 1.0, 0.3458], ["N", 0.6667, 0.1667, 0.3458], ["N", 0.8333, 0.5, 0.3458], ["N", 0.0, 0.8333, 0.3458], ["N", 1.0, 0.3333, 0.3458], ["H", 0.3333, 1.0, 0.3251], ["H", 0.1667, 0.1667, 0.3251], ["H", 0.3333, 0.5, 0.3251], ["H", 0.5, 0.8333, 0.3251], ["H", 0.6667, 0.6667, 0.3251], ["H", 0.6667, 0.1667, 0.3251], ["H", 0.8333, 0.5, 0.3251], ["H", 0.0, 0.8333, 0.3251], ["H", 1.0, 0.3333, 0.3251], ["Ga", 0.0004, 0.4978, 0.001], ["Ga", 0.1651, 0.8352, 0.0003], ["Ga", 0.0007, 0.0028, 0.0009], ["Ga", 0.1695, 0.3339, 0.0002], ["Ga", 0.3287, 0.6648, 0.9974], ["Ga", 0.3343, 0.1654, 0.0002], ["Ga", 0.506, 0.4989, 0.9979], ["Ga", 0.6687, 0.8338, 0.9998], ["Ga", 0.4981, 0.0031, 0.9995], ["Ga", 0.6673, 0.3304, 0.0009], ["Ga", 0.8368, 0.6685, 0.0005], ["Ga", 0.8338, 0.1662, 0.0002], ["N", 0.1659, 0.6679, 0.0131], ["N", 0.3305, 0.9988, 0.0138], ["N", 0.1682, 0.1674, 0.0143], ["N", 0.3397, 0.5029, 0.0115], ["N", 0.4977, 0.8325, 0.0111], ["N", 0.5019, 0.3325, 0.013], ["N", 0.6689, 0.6669, 0.0126], ["N", 0.8327, 0.0007, 0.0136], ["N", 0.6686, 0.1671, 0.0137], ["N", 0.833, 0.4998, 0.0132], ["N", 0.9973, 0.8341, 0.0136], ["N", 0.0009, 0.3302, 0.0135], ["Ga", 0.1672, 0.6672, 0.0524], ["Ga", 0.3329, 0.9999, 0.0528], ["Ga", 0.1669, 0.1668, 0.053], ["Ga", 0.3348, 0.5009, 0.0516], ["Ga", 0.4991, 0.833, 0.0516], ["Ga", 0.5, 0.3334, 0.0524], ["Ga", 0.6668, 0.6665, 0.0523], ["Ga", 0.8334, 0.0003, 0.0527], ["Ga", 0.667, 0.1667, 0.0528], ["Ga", 0.8332, 0.5, 0.0527], ["Ga", 0.9996, 0.8335, 0.0529], ["Ga", 0.9999, 0.3322, 0.0528], ["N", 0.0, 0.5, 0.0657], ["N", 0.1667, 0.8333, 0.0657], ["N", 0.0, 0.0, 0.0657], ["N", 0.1667, 0.3333, 0.0657], ["N", 0.3333, 0.6667, 0.0657], ["N", 0.3333, 0.1667, 0.0657], ["N", 0.5, 0.5, 0.0657], ["N", 0.6667, 0.8333, 0.0657], ["N", 0.5, 0.0, 0.0657], ["N", 0.6667, 0.3333, 0.0657], ["N", 0.8333, 0.6667, 0.0657], ["N", 0.8333, 0.1667, 0.0657], ["Ga", 0.0, 0.5, 0.1055], ["Ga", 0.1667, 0.8333, 0.1055], ["Ga", 0.0, 0.0, 0.1055], ["Ga", 0.1667, 0.3333, 0.1055], ["Ga", 0.3333, 0.6667, 0.1055], ["Ga", 0.3333, 0.1667, 0.1055], ["Ga", 0.5, 0.5, 0.1055], ["Ga", 0.6667, 0.8333, 0.1055], ["Ga", 0.5, 0.0, 0.1055], ["Ga", 0.6667, 0.3333, 0.1055], ["Ga", 0.8333, 0.6667, 0.1055], ["Ga", 0.8333, 0.1667, 0.1055], ["N", 0.1667, 0.6667, 0.1185], ["N", 0.3333, 1.0, 0.1185], ["N", 0.1667, 0.1667, 0.1185], ["N", 0.3333, 0.5, 0.1185], ["N", 0.5, 0.8333, 0.1185], ["N", 0.5, 0.3333, 0.1185], ["N", 0.6667, 0.6667, 0.1185], ["N", 0.8333, 1.0, 0.1185], ["N", 0.6667, 0.1667, 0.1185], ["N", 0.8333, 0.5, 0.1185], ["N", 0.0, 0.8333, 0.1185], ["N", 1.0, 0.3333, 0.1185], ["Ga", 0.1667, 0.6667, 0.1582], ["Ga", 0.3333, 1.0, 0.1582], ["Ga", 0.1667, 0.1667, 0.1582], ["Ga", 0.3333, 0.5, 0.1582], ["Ga", 0.5, 0.8333, 0.1582], ["Ga", 0.5, 0.3333, 0.1582], ["Ga", 0.6667, 0.6667, 0.1582], ["Ga", 0.8333, 1.0, 0.1582], ["Ga", 0.6667, 0.1667, 0.1582], ["Ga", 0.8333, 0.5, 0.1582], ["Ga", 0.0, 0.8333, 0.1582], ["Ga", 1.0, 0.3333, 0.1582], ["N", 0.0, 0.5, 0.1712], ["N", 0.1667, 0.8333, 0.1712], ["N", 0.0, 0.0, 0.1712], ["N", 0.1667, 0.3333, 0.1712], ["N", 0.3333, 0.6667, 0.1712], ["N", 0.3333, 0.1667, 0.1712], ["N", 0.5, 0.5, 0.1712], ["N", 0.6667, 0.8333, 0.1712], ["N", 0.5, 0.0, 0.1712], ["N", 0.6667, 0.3333, 0.1712], ["N", 0.8333, 0.6667, 0.1712], ["N", 0.8333, 0.1667, 0.1712], ["Ga", 0.0, 0.5, 0.2109], ["Ga", 0.1667, 0.8333, 0.2109], ["Ga", 0.0, 0.0, 0.2109], ["Ga", 0.1667, 0.3333, 0.2109], ["Ga", 0.3333, 0.6667, 0.2109], ["Ga", 0.3333, 0.1667, 0.2109], ["Ga", 0.5, 0.5, 0.2109], ["Ga", 0.6667, 0.8333, 0.2109], ["Ga", 0.5, 0.0, 0.2109], ["Ga", 0.6667, 0.3333, 0.2109], ["Ga", 0.8333, 0.6667, 0.2109], ["Ga", 0.8333, 0.1667, 0.2109], ["N", 0.1667, 0.6667, 0.2239], ["N", 0.3333, 1.0, 0.2239], ["N", 0.1667, 0.1667, 0.2239], ["N", 0.3333, 0.5, 0.2239], ["N", 0.5, 0.8333, 0.2239], ["N", 0.5, 0.3333, 0.2239], ["N", 0.6667, 0.6667, 0.2239], ["N", 0.8333, 1.0, 0.2239], ["N", 0.6667, 0.1667, 0.2239], ["N", 0.8333, 0.5, 0.2239], ["N", 0.0, 0.8333, 0.2239], ["N", 1.0, 0.3333, 0.2239], ["H", 0.3333, 1.0, 0.2446], ["H", 0.1667, 0.1667, 0.2446], ["H", 0.3333, 0.5, 0.2446], ["H", 0.5, 0.8333, 0.2446], ["H", 0.6667, 0.6667, 0.2446], ["H", 0.6667, 0.1667, 0.2446], ["H", 0.8333, 0.5, 0.2446], ["H", 0.0, 0.8333, 0.2446], ["H", 1.0, 0.3333, 0.2446], ["Ge", 0.1689, 0.1726, 0.9516], ["Ga", 0.8149, 0.4028, 0.719], ["O", 0.7104, 0.4129, 0.6905], ["O", 0.218, 0.6966, 0.7579], ["O", 0.8172, 0.8631, 0.8097], ["O", 0.0442, 0.0403, 0.6094], ["O", 0.6353, 0.9616, 0.8141], ["O", 0.1767, 0.3377, 0.6057], ["O", 0.8197, 0.6496, 0.8448], ["O", 0.5311, 0.3228, 0.6554], ["Ge", 0.7414, 0.3837, 0.8907], ["Ge", 0.6949, 0.4934, 0.948], ["O", 0.1974, 0.4863, 0.6822], ["O", 0.6564, 0.2175, 0.907], ["O", 0.2377, 0.0255, 0.7958], ["O", 0.9458, 0.5789, 0.7272], ["O", 0.9632, 0.1312, 0.8246], ["O", 0.0816, 0.6572, 0.9242], ["O", 0.5158, 0.4762, 0.607], ["Ge", 0.7347, 0.7411, 0.8343], ["O", 0.6216, 0.7871, 0.6953], ["Ga", 0.1506, 0.8421, 0.7993], ["O", 0.008, 0.0321, 0.9642], ["O", 0.9757, 0.8306, 0.9146], ["O", 0.7294, 0.4258, 0.8031], ["O", 0.3699, 0.279, 0.7649], ["Ge", 0.748, 0.8909, 0.6716], ["O", 0.1131, 0.2863, 0.7774], ["O", 0.3755, 0.105, 0.7255], ["Ge", 0.2835, 0.188, 0.7346], ["Ge", 0.0757, 0.447, 0.8849], ["O", 0.8331, 0.7245, 0.6065], ["O", 0.5781, 0.747, 0.6021], ["O", 0.6461, 0.3673, 0.8612], ["O", 0.1627, 0.1372, 0.917], ["O", 0.1973, 0.6058, 0.8708], ["Ga", 0.7989, 0.3878, 0.6606], ["O", 0.6986, 0.8376, 0.9632], ["O", 0.874, 0.5598, 0.6441], ["O", 0.1307, 0.4806, 0.8203], ["Ge", 0.1377, 0.5564, 0.9434], ["O", 0.4122, 0.6383, 0.7329], ["O", 0.9106, 0.435, 0.8816], ["O", 0.03, 0.5086, 0.6058], ["O", 0.293, 0.7672, 0.7018], ["Ge", 0.9536, 0.1418, 0.8597], ["O", 0.0611, 0.2197, 0.675], ["O", 0.4017, 0.7068, 0.8291], ["Ge", 0.5864, 0.4639, 0.6798], ["O", 0.4304, 0.497, 0.6791], ["O", 0.6581, 0.6059, 0.6568], ["O", 0.7235, 0.498, 0.9134], ["Ge", 0.5013, 0.3265, 0.6211], ["O", 0.8723, 0.8513, 0.6583], ["O", 0.5299, 0.979, 0.6094], ["O", 0.624, 0.9909, 0.9252], ["O", 0.1744, 0.325, 0.9632], ["Ge", 0.1804, 0.1987, 0.6209], ["Ge", 0.4923, 0.8012, 0.6238], ["Ga", 0.637, 0.1574, 0.9446], ["O", 0.8671, 0.0181, 0.9161], ["O", 0.143, 0.8565, 0.9644], ["Ga", 0.7376, 0.2967, 0.7814], ["O", 0.8938, 0.3478, 0.6902], ["O", 0.6848, 0.3384, 0.962], ["O", 0.0097, 0.7341, 0.7777], ["Ge", 0.932, 0.2117, 0.6954], ["O", 0.8284, 0.214, 0.7977], ["O", 0.7052, 0.203, 0.6527], ["Ge", 0.0111, 0.1519, 0.755], ["O", 0.5014, 0.9364, 0.8676], ["O", 0.1425, 0.8141, 0.6059], ["O", 0.7978, 0.0427, 0.6899], ["O", 0.7931, 0.1228, 0.8676], ["O", 0.5604, 0.5078, 0.9619], ["O", 0.3213, 0.1817, 0.9639], ["Ge", 0.2227, 0.6412, 0.8359], ["Ge", 0.0214, 0.7549, 0.9406], ["O", 0.1518, 0.6837, 0.6539], ["Ge", 0.7605, 0.9852, 0.9438], ["Ga", 0.0194, 0.3577, 0.7953], ["Ge", 0.4082, 0.4516, 0.8067], ["O", 0.6028, 0.5324, 0.7146], ["O", 0.8544, 0.6479, 0.9608], ["Ge", 0.3893, 0.1817, 0.7915], ["O", 0.8346, 0.1643, 0.6059], ["O", 0.2948, 0.6495, 0.9609], ["Ge", 0.2676, 0.6608, 0.6739], ["O", 0.62, 0.2856, 0.6053], ["O", 0.4283, 0.304, 0.8176], ["Ge", 0.0314, 0.6156, 0.7579], ["O", 0.8538, 0.0229, 0.7693], ["O", 0.9938, 0.4717, 0.965], ["O", 0.9936, 0.0128, 0.8708], ["O", 0.9501, 0.4478, 0.773], ["Ge", 0.8115, 0.0291, 0.8039], ["O", 0.6527, 0.7957, 0.8576], ["O", 0.4248, 0.7316, 0.6554], ["O", 0.2847, 0.3063, 0.7114], ["Ge", 0.6937, 0.4779, 0.8328], ["Ge", 0.3565, 0.7645, 0.7342], ["Ge", 0.6955, 0.0958, 0.6274], ["Ge", 0.8194, 0.6857, 0.6407], ["Ge", 0.513, 0.6207, 0.708], ["O", 0.6991, 0.2653, 0.7432], ["Ge", 0.2419, 0.3502, 0.6793], ["O", 0.274, 0.2683, 0.6508], ["O", 0.1882, 0.7741, 0.8284], ["O", 0.3187, 0.7045, 0.6059], ["Ge", 0.0059, 0.9956, 0.9057], ["O", 0.1049, 0.0752, 0.7419], ["O", 0.487, 0.0481, 0.965], ["Ga", 0.5159, 0.1022, 0.7442], ["O", 0.7918, 0.1395, 0.9626], ["O", 0.1291, 0.443, 0.918], ["O", 0.5287, 0.1549, 0.782], ["O", 0.9653, 0.236, 0.73], ["Ga", 0.6445, 0.05, 0.8896], ["O", 0.4898, 0.9273, 0.7437], ["O", 0.6678, 0.9322, 0.6427], ["O", 0.5891, 0.5617, 0.8234], ["Ge", 0.1448, 0.6707, 0.6191], ["O", 0.0835, 0.3069, 0.8703], ["O", 0.3341, 0.1882, 0.6069], ["Ge", 0.5462, 0.8578, 0.8423]]}, "definitions": "The barrier for holes is the channel's valence edge less the insulator's, and that for electrons is the insulator's conduction edge less the channel's. By our own rule, the glass's valence edge passes over one filled level for every 20 anions, which in oxides usually puts it 0.2 to 0.7 eV under the highest, and with nitrogen can put it further. Its conduction edge passes over up to as many empty levels that are spread over fewer than ten atoms.", "run_times": ["r²SCAN and HSE06 on the channel's crystal (4 atoms): 11 s on 16 vCPUs (Intel Xeon).", "melt, quench and vibrations of the glass with PET-MAD, 6 runs (116 atoms): 2,028 to 2,430 s each on 4 vCPUs (AMD EPYC).", "r²SCAN relaxation of the glass in the DFT code, 6 runs (116 atoms): 195 to 806 s each on 16 vCPUs (Intel Xeon).", "levels of the glass in the DFT code, once with HSE06 and twice with dielectric-dependent PBE0, 6 runs (116 atoms): 543 to 929 s each on 16 vCPUs (AMD EPYC, Intel Xeon).", "melt and quench of the insulator on the channel with PET-MAD, 10 runs (293 atoms): 1,124 to 2,746 s each on 16 vCPUs (AMD EPYC).", "r²SCAN relaxation of the stack in the DFT code, 10 runs (383 atoms): 387 to 707 s each on 16 vCPUs (Intel Xeon)."]}